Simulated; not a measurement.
{"formula": "RbY(TeO3)2", "space_group": "Pnma", "property": "an insulator's quasiparticle gap, with spin–orbit coupling", "method": {"name": "G₀W₀ with spin–orbit coupling, starting from the crystal as relaxed in r²SCAN", "program": "dft", "run_in": "G₀W₀ with spin–orbit coupling", "as_run": ["G₀W₀ from r²SCAN, by the DFT code, on the structure that r²SCAN relaxed in the DFT code, with the screening's full dependence on frequency and without phonons. Each band edge is then moved as spin–orbit coupling moves it in r²SCAN."], "by_quantity": ["band gap, least direct gap: G₀W₀ from r²SCAN, plus r²SCAN's shift by spin–orbit coupling"], "in_general": "One step of many-body perturbation theory corrects the band edges, usually r²SCAN's. With elements beyond Ni, each then moves as spin–orbit coupling moves it in r²SCAN. Excitons and phonons are left out. On 23 heavy-atom crystals it missed measured gaps by 0.2 eV on average and 0.9 at worst, mostly too wide. Beyond those, CsF's was 0.8 too narrow. Copper's filled d levels make gaps about 1 eV too narrow, probably partly because our basis is incomplete. The DFT code calculates the quasiparticle levels, and r²SCAN's with and without the coupling. Our own scripts extrapolate the first in plane waves and k-points, interpolate them onto the crystal's denser bands, and add the coupling's effect.", "caveats": ["No parameter was fitted to measurement, but r²SCAN is G₀W₀'s usual start here because it came nearest to measured gaps in tests, which may have included this crystal."]}, "notes": ["G₀W₀ from r²SCAN, by the DFT code, on the structure that r²SCAN relaxed in the DFT code, with the screening's full dependence on frequency and without phonons. Each band edge is then moved as spin–orbit coupling moves it in r²SCAN."], "values": {"band_gap_by_G₀W₀_plus_r²SCAN's_shift_by_spin–orbit_coupling_in_eV": 5.36, "least_direct_gap_by_G₀W₀_plus_r²SCAN's_shift_by_spin–orbit_coupling_in_eV": 5.36, "excess_of_the_least_direct_gap_over_the_band_gap_by_G₀W₀_plus_r²SCAN's_shift_by_spin–orbit_coupling_in_eV": 0}, "structure": {"cell": {"a": 13.821, "b": 6.062, "c": 8.679}, "sites": [["Rb", "4c", 0.1338, 0.25, 0.0045], ["Y", "4c", 0.4073, 0.25, 0.7875], ["Te", "4c", 0.1954, 0.25, 0.506], ["Te", "4c", 0.4232, 0.25, 0.2165], ["O", "4c", 0.3273, 0.25, 0.5571], ["O", "4c", 0.4778, 0.25, 0.0203], ["O", "8d", 0.0081, 0.5143, 0.8003], ["O", "8d", 0.1985, 0.0131, 0.3691]], "relaxed_in": "r²SCAN", "starting_structure": "a measured one from the Crystallography Open Database"}, "notes_on_the_results": {"notes": ["Band gap in G₀W₀, with spin–orbit coupling: 5.36 eV, direct, at Γ. Without the coupling the band gap is 5.37 eV. The steps and the error that follow are of that gap.", "In r²SCAN, G₀W₀'s two edge states lie 3.50 eV apart. With bare exact exchange in place of r²SCAN's exchange and correlation they would lie 10.9 eV apart, so screening takes back 5.6 eV. The quasiparticles' weights Z are 0.78 at the top and 0.82 at the bottom.", "Convergence: 8 k-points, with the screening and the empty bands cut off at 100 eV, give an unconverged 5.04 eV. Extrapolating the mesh, from 4 and 8 points, changes that by 0.00 eV. Extrapolating the basis, by runs with harder PAW files and cutoffs of up to 260 eV on a coarser mesh, and by a remainder that is fitted to higher cutoffs in small cells, changes it by +0.33 eV. The numerical error is about ±0.07 eV, mostly from the basis."], "on_the_method": {"caveats": ["The numerical error is about ±0.07 eV, mostly from the basis."], "uncertainty_of_the_calculation": {"band gap": "0.07 eV"}}}, "run_times": {"this_calculation": ["G₀W₀@r²SCAN quasiparticle energies with their ground state, 3 runs (40 atoms): from 34 s (2 k-points, 1,827 bands, 100 eV screening cutoff) to 57 s (4 k-points, 1,827 bands, 100 eV screening cutoff) on 16 vCPUs, summing to 2.3 min.", "G₀W₀@r²SCAN quasiparticle energies with their ground state, 3 runs (40 atoms): from 46 s (8 k-points, 1,827 bands, 100 eV screening cutoff) to 4.9 min (2 k-points, 7,099 bands, 260 eV screening cutoff) on 60 vCPUs (AMD EPYC), summing to 7.3 min.", "r²SCAN single point with band energies (40 atoms, 12 k-points, bands at 2 k-points): 33 s on 4 vCPUs (Intel Xeon).", "r²SCAN+SOC single point with band energies (40 atoms, 12 k-points, with a search for the band edges over many further k-points): 31 s on 16 vCPUs (AMD EPYC).", "Together these used 8.1 vCPU-hours."]}}